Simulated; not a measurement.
{"series": "β-Hydride elimination from NMe2 in M(NtBu)(NMe2)3, in the gas", "what_changes": "the central atom, M", "about": "These values are gathered from the members' own records, and the series may have further members that aren't given here. A pair of members is compared in the methods that have both. The methods disagree on it if two put it in opposite orders, each by more than any stated margin, and it's otherwise too close to tell if one is within that margin. Signs are counted likewise. A percentage is null where the mean size is within the margin. Agreement between methods doesn't show that they're right.", "quantities": [{"quantity": "the reaction's enthalpy at 298 K, in kJ/mol", "methods_and_checks": ["Single points, in Gaussian bases, on PBE0-D3(BJ) structures, with shared vibrational and spin–orbit terms. CCSD(T) is in a triple-zeta basis, with MP2's correction to quadruple zeta. A member may never have been made. The check that follows covers only the members that are marked as within it. On 16 measured enthalpies of reductive elimination (of H2, CH4, SiH4 or a halogen, mostly from groups 13 and 14), ωB97M-V is off by a mean of 11 kJ/mol (3.7%), and passes the marks that were set beforehand."], "members": [{"member": "V(NtBu)(NMe2)3", "ωB97M-V": 166.2, "PBE0-D3(BJ)": 184.7, "r²SCAN-D4": 186.7, "ωB97M(2)": 178.5, "CCSD(T)": 177.3}, {"member": "Nb(NtBu)(NMe2)3", "ωB97M-V": 177.4, "PBE0-D3(BJ)": 191.5, "r²SCAN-D4": 187.0, "ωB97M(2)": 180.9, "CCSD(T)": 177.6}, {"member": "Ta(NtBu)(NMe2)3", "ωB97M-V": 182.6, "PBE0-D3(BJ)": 194.5, "r²SCAN-D4": 190.1, "ωB97M(2)": 186.2, "CCSD(T)": 183.6}], "agreement": {"margin": 4.0, "all methods": {"on_each_member's_sign": {"agree": 3, "disagree": 0}, "on_each_pair's_order": {"agree": 0, "disagree": 0, "too_close_to_tell": 3}}, "PBE0-D3(BJ) against ωB97M-V": {"on_each_member's_sign": {"agree": 3, "disagree": 0}, "on_each_pair's_order": {"agree": 2, "disagree": 0, "too_close_to_tell": 1}, "mean_difference": 14.8, "mean_absolute_difference_as_percent_of_the_mean_size": 8.5, "mean_absolute_difference_in_changes_between_members_as_percent_of_their_mean_size": 40.2}, "r²SCAN-D4 against ωB97M-V": {"on_each_member's_sign": {"agree": 3, "disagree": 0}, "on_each_pair's_order": {"agree": 0, "disagree": 0, "too_close_to_tell": 3}, "mean_difference": 12.5, "mean_absolute_difference_as_percent_of_the_mean_size": 7.1, "mean_absolute_difference_in_changes_between_members_as_percent_of_their_mean_size": 79.3}, "ωB97M(2) against ωB97M-V": {"on_each_member's_sign": {"agree": 3, "disagree": 0}, "on_each_pair's_order": {"agree": 2, "disagree": 0, "too_close_to_tell": 1}, "mean_difference": 6.47, "mean_absolute_difference_as_percent_of_the_mean_size": 3.7, "mean_absolute_difference_in_changes_between_members_as_percent_of_their_mean_size": 53.7}, "CCSD(T) against ωB97M-V": {"on_each_member's_sign": {"agree": 3, "disagree": 0}, "on_each_pair's_order": {"agree": 2, "disagree": 0, "too_close_to_tell": 1}, "mean_difference": 4.1, "mean_absolute_difference_as_percent_of_the_mean_size": 2.3, "mean_absolute_difference_in_changes_between_members_as_percent_of_their_mean_size": 66.5}}}, {"quantity": "the saddle point's enthalpy over the separate reactants at 298 K, in kJ/mol", "methods_and_checks": ["Single points, in Gaussian bases, on PBE0-D3(BJ) structures, with shared vibrational and spin–orbit terms. CCSD(T) is in a triple-zeta basis, with MP2's correction to quadruple zeta. A member may never have been made. The check that follows covers only the members that are marked as within it. A check on 9 measured activation energies (of β-hydride elimination from alkyls of B, Al and Ga, and of the decay of SiH4, Si2H6 and GeH4) missed its marks, as only 5 gave a saddle in PBE0. With ωB97M-V added for such saddles, 9 of the same cases give one, and ωB97M-V is off by a mean of 10 kJ/mol (6.3%), and most on Si2H6, whose saddle lies under its products. Its changes between like molecules are 83% off, and too few are clear for a verdict."], "members": [{"member": "V(NtBu)(NMe2)3", "ωB97M-V": 188.3, "PBE0-D3(BJ)": 195.3, "r²SCAN-D4": 187.8, "ωB97M(2)": 180.0, "CCSD(T)": 185.1}, {"member": "Nb(NtBu)(NMe2)3", "note": "In enthalpy the saddle lies below the separate products, so parting those takes more than this barrier.", "ωB97M-V": 175.3, "PBE0-D3(BJ)": 187.1, "r²SCAN-D4": 176.5, "ωB97M(2)": 175.0, "CCSD(T)": 171.7}, {"member": "Ta(NtBu)(NMe2)3", "ωB97M-V": 186.7, "PBE0-D3(BJ)": 189.4, "r²SCAN-D4": 178.4, "ωB97M(2)": 181.4, "CCSD(T)": 180.9}], "agreement": {"margin": 4.0, "all methods": {"on_each_member's_sign": {"agree": 3, "disagree": 0}, "on_each_pair's_order": {"agree": 1, "disagree": 0, "too_close_to_tell": 2}}, "PBE0-D3(BJ) against ωB97M-V": {"on_each_member's_sign": {"agree": 3, "disagree": 0}, "on_each_pair's_order": {"agree": 1, "disagree": 0, "too_close_to_tell": 2}, "mean_difference": 7.17, "mean_absolute_difference_as_percent_of_the_mean_size": 3.9, "mean_absolute_difference_in_changes_between_members_as_percent_of_their_mean_size": 70.0}, "r²SCAN-D4 against ωB97M-V": {"on_each_member's_sign": {"agree": 3, "disagree": 0}, "on_each_pair's_order": {"agree": 1, "disagree": 0, "too_close_to_tell": 2}, "mean_difference": -2.53, "mean_absolute_difference_as_percent_of_the_mean_size": 1.8, "mean_absolute_difference_in_changes_between_members_as_percent_of_their_mean_size": 73.1}, "ωB97M(2) against ωB97M-V": {"on_each_member's_sign": {"agree": 3, "disagree": 0}, "on_each_pair's_order": {"agree": 2, "disagree": 0, "too_close_to_tell": 1}, "mean_difference": -4.63, "mean_absolute_difference_as_percent_of_the_mean_size": 2.5, "mean_absolute_difference_in_changes_between_members_as_percent_of_their_mean_size": 61.5}, "CCSD(T) against ωB97M-V": {"on_each_member's_sign": {"agree": 3, "disagree": 0}, "on_each_pair's_order": {"agree": 2, "disagree": 0, "too_close_to_tell": 1}, "mean_difference": -4.2, "mean_absolute_difference_as_percent_of_the_mean_size": 2.3, "mean_absolute_difference_in_changes_between_members_as_percent_of_their_mean_size": 20.0}}}]}